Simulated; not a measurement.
{"formula": "KSrB5O9", "space_group": "P2_1/c", "property": "spin–orbit splittings at the band edges", "method": {"name": "r²SCAN with spin–orbit coupling", "program": "dft", "known_error": "In our tests on 11 semiconductors with no atom heavier than tellurium, r²SCAN's split-off energies were typically 5% under the measured ones (in Carrier and Wei, arXiv:cond-mat/0403409), while its gaps are usually too narrow, and its spin splittings have had only one test against measurement (Sakano et al., arXiv:1205.3005)."}, "notes": ["The bands, and so the gap, were made self-consistent with spin–orbit coupling, with no atom moved.", "The crystal has an inversion, which with time reversal keeps every level twofold, so no band's spins are split.", "Coordinates of k are in the reciprocal axes of the conventional cell.", "The remaining notes are on the crystal's structure and ground state.", "The gap in r²SCAN is typically 20 to 30% too narrow, by our tests."], "structure": {"cell": {"a": 6.677, "b": 7.956, "c": 14.246, "beta": 93.11}, "sites": [["K", "4e", 0.0004, 0.1538, 0.399], ["Sr", "4e", 0.4221, 0.5155, 0.739], ["B", "4e", 0.0356, 0.2161, 0.6724], ["B", "4e", 0.1177, 0.5057, 0.3067], ["B", "4e", 0.3086, 0.723, 0.3966], ["B", "4e", 0.331, 0.1952, 0.5644], ["B", "4e", 0.4388, 0.713, 0.062], ["O", "4e", 0.055, 0.0998, 0.1962], ["O", "4e", 0.1372, 0.1774, 0.5857], ["O", "4e", 0.1414, 0.1326, 0.7525], ["O", "4e", 0.1725, 0.6671, 0.8412], ["O", "4e", 0.2802, 0.548, 0.3644], ["O", "4e", 0.2915, 0.7355, 0.497], ["O", "4e", 0.373, 0.1709, 0.4718], ["O", "4e", 0.4086, 0.7016, 0.1537], ["O", "4e", 0.4807, 0.2351, 0.6304]], "relaxed_in": "r²SCAN", "starting_structure": "a measured one from the Crystallography Open Database"}, "values": {"r²SCAN_gap_without_the_coupling_eV": 5.78, "r²SCAN_gap_with_the_coupling_eV": 5.78, "valence_top_at": "zone-boundary point k = (0.5, 0, 0)", "conduction_bottom_at": "Γ", "valence_spin_splitting_meV": 0, "valence_spin_splitting_coefficient_α_eV_Å": 0, "conduction_spin_splitting_meV": 0, "conduction_spin_splitting_coefficient_α_eV_Å": 0}, "ground_state": {"method": "r²SCAN", "program": "dft", "energy_above_hull_meV_per_atom": 0, "magnetic_order": "none"}, "notes_on_the_results": {"notes": ["Without the coupling, neither edge is a threefold level that lies clear of the other bands, so no split-off energy is given."]}, "run_times": {"this_property": ["r²SCAN+SOC single point with band energies (64 atoms, 18 k-points, with a search for the band edges over many further k-points): 53 s on 16 vCPUs (AMD EPYC)."]}}